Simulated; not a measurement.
{"formula": "Y2SnN", "space_group": "P6_3/mmc", "property": "optical response and colour of a metal", "method": {"name": "r²SCAN", "program": "dft", "known_error": "In our tests on 21 metals, its reflectance near 633 nm missed the measured one by 4 percentage points in the median, but by 19 to 28 in copper, TiN and AuAl₂, and in an earlier test by 38 in VN."}, "notes": ["The spectrum is that of independent particles, without local fields or spin–orbit coupling. The free electrons' damping isn't calculated, but taken as 0.1 eV. The transitions between bands are smeared by 0.1 eV, and their lifetimes, which would smooth peaks and dips, are left out.", "The lowest plasmon is taken as the first energy at which ε₁ rises through zero with an ε₂ under 2, or under 5 if that zero is sharp. The strongest peak of energy loss can lie far higher. Over 8 eV ε₁ often grazes zero, so the plasmon can be many eV wide, and another zero could have counted. Its energy hasn't been tested against measurement."], "structure": {"cell": {"a": 3.546, "c": 15.278}, "sites": [["Y", "4f", "1/3", "2/3", 0.586], ["Sn", "2c", "1/3", "2/3", 0.25], ["N", "2a", 0, 0, 0]], "relaxed_in": "r²SCAN", "starting_structure": "a calculated one from the Alexandria database"}, "values": {"unscreened_plasma_energy_of_free_electrons_eV": 3.85, "least_unscreened_plasma_energy_over_polarisations_eV": 1.75, "polarisation_of_plasmon_and_onset": "across c", "lowest_plasmon_eV": 8.13, "interband_onset_eV": null, "reflectance_percent": {"450 nm": 54, "550 nm": 51, "633 nm": 53, "650 nm": 54}, "permittivity_at_633_nm": {"ε1": -1.4, "ε2": 12}, "interband_ε2": {"0.5 eV": 36, "0.75 eV": 31, "1 eV": 27, "1.25 eV": 22, "1.5 eV": 18, "2 eV": 12, "3 eV": 9.5, "5 eV": 6.3}, "plasmonic_quality_−ε1/ε2_at_633_nm": 0.11, "colour_CIELAB": {"L*": 77, "a*": 1, "b*": -2, "C*": 2}, "sunlight_absorbed_by_an_opaque_piece_percent": 45, "daylight_through_a_10_nm_film_percent": 30, "width_of_hyperbolic_range_eV": 0.0, "absorption_of_a_small_sphere_in_water_um2_per_um3": {"400 to 700 nm": 20, "700 to 1350 nm": 5.6}, "mean_interband_ε2_from_800_to_2500_nm": 26}, "ground_state": {"method": "r²SCAN", "program": "dft", "energy_above_hull_meV_per_atom": 102, "magnetic_order": "none"}, "notes_on_the_results": {"notes": ["A reflectance is a flat surface's at normal incidence, and the colour is that of its mirror reflection in daylight. They and ε are means over polarisations. The film is free-standing, and the sunlight is AM1.5G. The sphere is far smaller than the wavelength, and a value for a range is a mean over photon energy.", "The crystal is so anisotropic that the film is calculated from the whole tensor of ε, and not from its mean. The film's value is the daylight that passes through flat grains which are much wider than the wavelength, averaged over all their orientations, for unpolarised light that falls face on. A single crystal 10 nm thick would pass 27 to 33%, depending on its orientation. A film whose grains are far smaller than its thickness would pass 31%, by Bruggeman's effective medium. We haven't tested either model of the grains against a measured film, and grains of a size between them can give a value outside both.", "The free electrons' plasma energy is 3.85 eV (4.6 across c and 1.7 along c). The plasmon is given for light polarised across c, where the crystal conducts best. That polarisation's ε₁ first rises through zero at 4.07 eV, but with an ε₂ of 4.9 that is too damped to count as a plasmon. With such a loss a zero counts only if its width is under a fifth of its energy, and this one's width is 2.99 eV. The lowest zero that is sharp, or has little loss, is the plasmon at 8.13 eV.", "Up to 8 eV, the mean ε₂ of the transitions between bands has local peaks of 8.1 at 4.7 eV and 7.2 at 6.8 eV. For light polarised across c, the ε₂ of the transitions between bands is already over 1 at 0.3 eV, the lowest energy that is looked at, so no onset is given. A clear window, in which it stays under 1 just above the plasmon, is looked for only where the plasmon lies under 5 eV.", "At 633 nm, by axis, ε is −7.8 + 15i across c and 11 + 7.9i along c. Depending on the polarisation, it reflects 61% across c and 35% along c, a contrast of 26 points.", "Between 0.5 and 5 eV, a small sphere of it in water absorbs with its most prominent peak at 3.44 eV, where its cross-section for each volume is 56 μm² per μm³ and ε is −1.7 + 4.9i for the polarisation that absorbs most. The sphere's plasmon needs ε₁ near −3.5 and a small ε₂.", "From 0.3 eV, the lowest energy that is looked at, to 3.24 eV, ε₁ is negative for one polarisation and positive for another, and that is the widest of several such stretches. But to count as hyperbolic it has to be larger in size than ε₂ in both, and no such range is 0.05 eV wide. Within that stretch it comes nearest at 2.69 eV, where ε is −5.9 + 9.9i across c and 9.4 + 16i along c."]}, "run_times": {"this_property": ["r²SCAN single point with independent-particle optics (8 atoms, 432 k-points, 111 bands, k·p interpolation between the k-points): 63 s on 4 vCPUs (AMD EPYC)."]}}